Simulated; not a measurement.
{"defect": "F in place of O", "place": "4.6 Å from the electrode's outer plane at interface 1, in the amorphous SiO₂", "stack": "amorphous SiO₂ between Mo(110) electrodes with 1.8 more O per nm²", "series": ["F in place of O, in a stack of amorphous SiO₂ between Mo(110) electrodes with 1.8 more O per nm², by its depth"], "model": "The clean cell has 210 atoms and an area of 112 Å², with sides of 10.3 and 10.9 Å. It repeats the electrode and the oxide with no vacuum, so it's a shorted capacitor with two interfaces, whose outer planes of metal are 19.5 Å apart. The electrode is 5 atomic planes of bcc Mo(110). It has r²SCAN's lattice. The oxide has 2 O atoms beyond its formula for each interface. The learned potential PET-MAD melted the oxide and cooled it over 19 ps to its bulk's density, with springs that kept the electrode whole, the silica fully bonded and the layers from mixing. r²SCAN took the lowest of 2 such stacks, tried 14 local disturbances on it (none of the last round lowered it by over 0.06 eV), and relaxed its atoms and period. It is one model, and a real interface has many structures. A barrier comes from a straight line through the oxide's inner potentials, extended towards the metal, though in a glass they can bend. ", "method": "Plane-wave PAW DFT, with waves that fade out about a cutoff of 510 eV and end at 561, a shifted 2×2×1 k-mesh and 0.2 eV of Gaussian smearing, extrapolated to none. The meta-GGA r²SCAN and the screened hybrid HSE06 each relaxed all the atoms, and the meta-GGA LAK is a single point on r²SCAN's structures. Each functional's last run had a search for lower electronic states, and a free spin unless a note says otherwise. A hybrid gives the oxide the widest gap of these, and is the least suited to the metal. The learned potential PET-MAD relaxed 24 starts at this site. r²SCAN relaxed 3 of the resulting forms, and then the lowest with its ions moved as for a higher and a lower charge. HSE06 began from r²SCAN's lowest, from any near rival of another charge, and with those moves if a level lay near the Fermi level. Before r²SCAN's lowest form was chosen, another learned potential relaxed 64 distortions of the best so far, and r²SCAN relaxed 3 of the new forms that it gave. The lattice is the clean stack's. Every formation energy includes r²SCAN's step to a 4×4×1 mesh, which is +0.04 eV. The oxide's band edges are its bulk's in the same functional, lined up by the potential at its inner atoms. A glass's lie in the tails of its bands. The cell is neutral, so any charge on the defect comes from the electrodes, whose Fermi level sets it. Every value is for this cell's 8.9 × 10¹³ defects per cm², with no correction to a lone defect. Inside the oxide that density favours smaller charges, lowers a positive defect's levels and raises a negative one's. No value has vibrations or temperature.", "known_errors": "Against 10 measured barriers for electrons, in stacks with stoichiometric interfaces, HSE06 was 1.34 eV off on average (42% of their size), mostly too low. That failed our check, as it did no better between like cases than predicting no change. Against 8 measured barriers for electrons, in stacks with oxidised interfaces, HSE06 was 0.80 eV off on average (25% of their size), mostly too low. That failed our check, as it did no better between like cases than predicting no change. A defect's shift of the barrier had the measured sign in 9 of 9 cases in HSE06, as a median over sites, though 7 of those medians were under 0.1 eV. No formation energy or size of a shift was checked. Where this model's barriers differ from a real gate's, a defect inside the oxide can take another charge there, and its energy differs by about its charge times that. In r²SCAN, doubling the cell's area (at one k-point) lowered the formation energies of charged defects inside the oxide by 0.07 to 0.21 eV in HfO₂ (four cases, averaging 3.5% of their mean size) and by 0.4 to 0.5 eV in SiO₂ (three, 23%). It moved two in amorphous Al₂O₃ by −0.1 and +0.7 eV, the second of which had rebuilt the small cell's glass, and two at an interface by up to 0.06 eV. A harder search, from other random starts, agreed within 0.02 eV in 22 of 23 sampled cases, and lowered one O vacancy in a glass by 1.4 eV (23%). Both used only PET-MAD. Further starts from another learned potential lowered 5 of 50 cases by over 0.1 eV, by a median of 0.4 eV (19%) and up to 4.8, and the method says whether this case had those. No search annealed, so a lower form can still be missed, above all in a glass.", "notes": ["In r²SCAN O182 has left its site, 2.0 Å from the electrode's outer plane at interface 1, for a place 1.9 Å away and 1.1 Å from the electrode's outer plane at interface 1. So the values are of the defect together with that rearrangement.", "In HSE06 and r²SCAN the bonding also changed over 5 Å from the defect (6 bonds), which is particular to this model, and the bands' shifts include that dipole. Atoms there moved by up to 1.2 Å, so in another cell the energy could differ by half an eV or more."], "conventions": "A formation energy exchanges atoms with F₂ molecules and O₂ molecules. Edges and peaks count from the Fermi level, and the near atoms' places from the defect, with z rising through the oxide from interface 1 to 2. The barrier runs from the Fermi level to the oxide's conduction edge, and HSE06's is for its own relaxed stack. The bands' shift fades towards a far electrode because the two are shorted. A peak is one in the density of Kohn–Sham states on the oxide's atoms near the defect, between −5 and +2.8 eV, and isn't a charge transition level. An orbital of both spins that lay wholly on those atoms would count as two states. The defect's charge state counts from the clean site, and is inferred from the count of electrons, the spin and the electrode's gain of Bader electrons, where those agree. Other charge states are given if they were found within 0.7 eV in r²SCAN, or 0.35 in HSE06. The electrode's gain is a tenth to four fifths of the charge, since the oxide's polarisation offsets part of it, and its outer layer can take part.", "the_site_in_the_clean_stack_in_r²SCAN": [{"atom": "O118", "bonds_angstrom": ["Si 1.61", "Si 1.62"], "bader_charge": -1.68}], "formation_energy_eV": {"HSE06": 0.29, "LAK": 1.23, "r²SCAN": 0.69}, "inferred_charge_state": {"HSE06": "not clear", "LAK": "not clear", "r²SCAN": "not clear"}, "electron_barrier_of_the_clean_interface_eV": {"HSE06": 2.97, "LAK": 2.46, "r²SCAN": 2.7}, "agreement_of_the_functionals": {"formation_energy": "the same sign in all, with a spread of 0.94 eV, or 128% of its mean size"}, "relaxed_structure": {"HSE06": {"bonds_angstrom": {"F211": {"Si144": 1.56}}, "new_bonds_between_host_atoms_angstrom": {"Mo65–O182": 1.95, "Mo69–O208": 2.34, "Mo70–Si85": 2.92, "Mo70–O208": 2.33, "Mo71–Si85": 2.46, "Mo80–O182": 2.04}, "broken_bonds_angstrom": {"Mo70–O207": 2.77, "Si85–O182": 2.78}, "largest_move_of_a_host_atom_angstrom": {"within 5 Å": 1.83, "beyond": 1.2}, "near_atoms_angstrom": {"F211": [0.0, 0.0, 0.0], "Si144": [-1.26, 0.59, 0.7], "O192": [-1.87, -0.52, 1.7], "O120": [-0.87, 1.95, 1.46], "O201": [-2.4, 0.97, -0.38], "O173": [2.15, 1.17, -1.48], "Si85": [2.38, -0.15, -2.45], "O158": [3.07, -1.24, -1.39], "O182": [0.16, 1.1, -3.55], "O190": [-0.6, -3.62, -1.43], "Si114": [2.62, 2.71, -1.6], "Si171": [-0.89, 3.12, 2.55], "Si184": [-3.36, -0.56, 2.33], "Si133": [-3.96, 1.15, 0.01], "O183": [-2.09, -1.9, -3.06], "O152": [1.66, 3.79, -0.88], "O155": [-0.87, -2.02, 3.94]}}, "r²SCAN": {"bonds_angstrom": {"F211": {"Si144": 1.56}}, "new_bonds_between_host_atoms_angstrom": {"Mo7–O154": 2.25, "Mo65–O182": 1.98, "Mo69–O208": 2.36, "Mo70–Si85": 2.98, "Mo70–O208": 2.38, "Mo71–Si85": 2.47, "Mo80–O182": 2.05, "Si86–O149": 1.97}, "broken_bonds_angstrom": {"Mo6–O186": 2.95, "Mo70–O207": 2.79, "Si85–O182": 2.8}, "largest_move_of_a_host_atom_angstrom": {"within 5 Å": 1.93, "beyond": 1.17}}}, "other_minima_without_the_electronic_search": {"r²SCAN": [{"eV_higher": 0.27, "bonded_to": "one Si"}, {"eV_higher": 0.31, "bonded_to": "one Si"}, {"eV_higher": 0.35, "bonded_to": "one Si"}, {"eV_higher": 0.53, "bonded_to": "one Si"}, {"eV_higher": 0.58, "bonded_to": "one Si"}]}, "electrons": {"HSE06": {"oxide_edges_nearest_the_defect_in_the_clean_stack_eV": {"valence": -4.54, "conduction": 2.94}, "those_edges_as_the_layer_of_defects_shifts_them_eV": {"valence": -4.7, "conduction": 2.77}, "peaks_that_it_adds_in_that_gap": "none found", "bader_electrons_gained_by_the_electrode": -0.72, "bader_charges": {"F211": -0.86, "Si144": 3.35}, "their_changes_from_the_clean_stack": {"Si144": 0.01}, "spin_on_the_near_atoms_muB": 0.0, "shift_of_the_oxide's_bands_eV_by_distance_from_that_interface": {"4 Å": -0.17, "8 Å": -0.16, "10 Å": -0.11, "13 Å": -0.07, "16 Å": -0.06}}, "LAK": {"oxide_edges_nearest_the_defect_in_the_clean_stack_eV": {"valence": -3.79, "conduction": 2.43}, "those_edges_as_the_layer_of_defects_shifts_them_eV": {"valence": -3.91, "conduction": 2.31}, "peaks_that_it_adds_in_that_gap": "none found", "bader_electrons_gained_by_the_electrode": -0.76, "bader_charges": {"F211": -0.87, "Si144": 3.39}, "their_changes_from_the_clean_stack": {"Si144": 0.0}, "spin_on_the_near_atoms_muB": 0.0, "shift_of_the_oxide's_bands_eV_by_distance_from_that_interface": {"4 Å": -0.14, "8 Å": -0.09, "10 Å": -0.01, "13 Å": 0.02, "16 Å": 0.01}}, "r²SCAN": {"oxide_edges_nearest_the_defect_in_the_clean_stack_eV": {"valence": -3.68, "conduction": 2.68}, "those_edges_as_the_layer_of_defects_shifts_them_eV": {"valence": -3.82, "conduction": 2.54}, "peaks_that_it_adds_in_that_gap": "none found", "bader_electrons_gained_by_the_electrode": -0.7, "bader_charges": {"F211": -0.86, "Si144": 3.37}, "their_changes_from_the_clean_stack": {"Si144": 0.01}, "spin_on_the_near_atoms_muB": 0.0, "shift_of_the_oxide's_bands_eV_by_distance_from_that_interface": {"4 Å": -0.15, "8 Å": -0.1, "10 Å": -0.03, "13 Å": 0.02, "16 Å": 0.01}}}, "run_times": ["search of the defect's forms with the learned potential PET-MAD (210 atoms): 347 s on 16 vCPUs (AMD EPYC).", "relaxation with r²SCAN, 9 runs (210 atoms): 91 to 1,771 s each on 16 vCPUs (AMD EPYC, AMD EPYC 9755, AMD EPYC 9R45, Intel Xeon, Intel Xeon 6975P-C, Intel Xeon Platinum 8259CL).", "single point with r²SCAN, 3 runs (210 atoms): 262 to 797 s each on 16 vCPUs (AMD EPYC).", "relaxations with a learned potential, and not DFT (210 atoms): 14 s on one shared H100.", "single point with r²SCAN (210 atoms): 14 s on one H100.", "relaxation with r²SCAN (210 atoms): 16 s on one H100.", "single point with HSE06, 2 runs (210 atoms): 164 to 191 s each on one H200.", "relaxation with HSE06, 3 runs (210 atoms): 37 to 64 s each on one H100.", "single point with HSE06 (210 atoms): 175 s on one H100.", "single point with LAK (210 atoms): 1,260 s on 16 vCPUs (AMD EPYC).", "single point with LAK (210 atoms): 44 s on one H100."]}